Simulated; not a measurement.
{"formula": "ScAgGa2", "space_group": "P4/mmm", "property": "relaxed structure and formation energy", "method": {"name": "r²SCAN", "program": "dft", "known_error": "On alloys and other crystals with few anions or none in our tests, it missed measured formation enthalpies by 0.05 eV per atom and volumes by 1.5% on average. Its competing phases and elements may have used any of our builds. Put on one zero, their energies agreed within 0.13 meV per atom in nine of ten, but about one magnetic run in fifty ended in another state."}, "notes": ["A learned potential took the relaxation's first steps, and DFT finished it. No distortion of lower symmetry was looked for, except any that an order of spins or orbitals brings, so the crystal may be unstable against one.", "The hull is built from a list of measured and predicted phases of these elements, in the same method. Most of those were relaxed by a learned potential and then loosely by DFT, which in a few left the potential's cell as it was.", "In our tests the cohesive energies of 22 transition metals missed by 0.4 eV per atom on average, and a compound carries its elements' errors in proportion.", "The states at the Fermi level are averaged over about 0.1 eV.", "The formation energy is relative to hcp Sc (ferromagnetic in r²SCAN, unlike the real metal; the moments lower that metal by about 40 meV per Sc atom), fcc Ag and α-Ga."], "structure": {"cell": {"a": 4.153, "c": 4.058}, "sites": [["Sc", "1a", 0, 0, 0], ["Ag", "1c", 0.5, 0.5, 0], ["Ga", "2e", 0, 0.5, 0.5]], "relaxed_in": "r²SCAN", "before_relaxation": {"source": "a calculated one from the Alexandria database", "space_group": "P4/mmm", "cell": {"a": 4.188, "c": 4.081}, "sites": [["Sc", "1a", 0, 0, 0], ["Ag", "1c", 0.5, 0.5, 0], ["Ga", "2e", 0, 0.5, 0.5]]}}, "values": {"formation_energy_eV_per_atom": -0.398, "energy_above_hull_meV_per_atom": 71, "cohesive_energy_eV_per_atom": 3.54, "band_gap_eV": 0.0, "states_at_fermi_level_per_eV_per_atom": 0.46, "unenhanced_sommerfeld_coefficient_mJ_per_K2_per_mol_of_atoms": 1.08, "density_g_per_cm3": 6.93, "volume_Å3_per_atom": 17.5, "magnetic_order": "none", "dimensions_of_bonding": 3, "is_polar": false, "nearest_neighbours_Å": {"Ag–Ga": 2.9, "Sc–Ga": 2.9}, "neighbours": {"Sc": "8 Ga at 2.90 Å and 4 Ag at 2.94 Å [cuboctahedron]", "Ag": "8 Ga at 2.90 Å and 4 Sc at 2.94 Å [cuboctahedron]", "Ga": "4 Sc at 2.90 Å, 4 Ag at 2.90 Å and 4 Ga at 2.94 Å [cuboctahedron]"}, "lowest_mixture_of_other_formulas": [{"formula": "ScGa2", "space_group": "Imma", "share_of_atoms": 0.75, "formation_energy_eV_per_atom": -0.624, "structure_is_from": "the Materials Project"}, {"formula": "Ag", "share_of_atoms": 0.25}], "energy_above_that_mixture_meV_per_atom": 71}, "notes_on_the_results": {"notes": ["Another structure of this formula, one built by analogy with a form of TbAgGa₂, in space group Pnma, lies 65 meV per atom below the crystal. That structure has a formation energy of −0.463 eV per atom and 17.5 Å³ per atom, and is listed with 16 atoms in its primitive cell. On its own mesh of k-points, that structure's gap is zero in r²SCAN.", "No lower state came from starting with parallel or opposed spins."]}, "run_times": {"relaxation_and_ground_state": ["The learned potential PET-MAD, first guess at the structure, which DFT may not use (4 atoms): 13 s on 4 vCPUs (AMD EPYC).", "r²SCAN single point, 9 runs: from 3 s (4 atoms, 128 k-points, spin-polarised) to 17 s (8 atoms, 216 k-points, spin-polarised, light settings) on 4 vCPUs, summing to 79 s.", "r²SCAN relaxation (4 atoms, 588 k-points, 5 steps): 8 s on 4 vCPUs (Intel Xeon).", "r²SCAN relaxation (4 atoms, 3,042 k-points, 6 steps): 19 s on 16 vCPUs (Intel Xeon).", "r²SCAN single point with band energies (4 atoms, 600 k-points, bands at 283 k-points): 5 s on 4 vCPUs (AMD EPYC).", "Together these used 12 vCPU-minutes."]}}